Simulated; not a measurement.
{"formula": "GeN2", "space_group": "Pa-3", "property": "orbital make-up of the electronic states", "method": {"name": "r²SCAN, with Löwdin's projections of the states", "program": "our DFT code", "known_error": "In our tests on 61 crystals, our DFT code and VASP agreed within 0.05 eV on a centre and 1 point on a share nine times in ten, but another choice of orbitals often changes a share by 10 to 60% of itself, and typically moves a centre by 0.1 eV, or by 0.3 for an early metal's d and 0.7 for a metal's p."}, "notes": ["Our DFT code projects the states on free atoms' orbitals, made orthogonal by Löwdin's method, and our own script averages over energy, so counts and shares are approximate.", "A shell's centre is the mean energy of the middle 80% of its filled states, over all its element's atoms, and its marks are the means around their 10% and 90% points. Its count includes its share of the bonds, so a formally empty shell has one too.", "What a shell has below the lowest energy that is counted, as in the 2s bands of N, O and F, is left out, so its count can be short.", "Energies are from the valence-band top, and states are counted down to −12 eV, or −17 for Ge 4s. A shell may have gaps between its marks, so its centre is a mean and needn't be a level. Weight in a distant band can pull a mark far out, and the centre too.", "The shares of the highest filled and the lowest empty state are means over any states that are degenerate with them. Those within 0.3 eV can differ, since a flatter band nearby can outweigh that state.", "The rest of the states lies in shells that aren't named, such as most elements' outer s, or in no orbital, as between the atoms.", "The remaining notes are on the crystal's structure and ground state.", "The gap in r²SCAN is typically 20 to 30% too narrow, by our tests."], "structure": {"cell": {"a": 4.678}, "sites": [["Ge", "4a", 0, 0, 0], ["N", "8c", 0.4103, 0.4103, 0.4103]], "relaxed_in": "r²SCAN", "starting_structure": "a calculated one from the Open Quantum Materials Database"}, "values": {"filled_shells": {"Ge 4s": {"electrons_per_atom": 0.9, "centre_eV": -9.95, "lower_mark_eV": -14.6, "upper_mark_eV": -3.8}, "Ge 4p": {"electrons_per_atom": 1.3, "centre_eV": -5.84, "lower_mark_eV": -9.8, "upper_mark_eV": -2.2}, "N 2p": {"electrons_per_atom": 3.7, "centre_eV": -5.2, "lower_mark_eV": -9.6, "upper_mark_eV": -1.5}}, "shares_within_0.3_eV_of_the_valence_band_top_percent": {"N 2p": 95, "Ge 4p": 2, "the rest": 3}, "shares_within_0.3_eV_of_the_conduction_band_bottom_percent": {"Ge 4s": 41, "N 2p": 22, "Ge 4p": 7, "the rest": 30}, "shares_of_the_highest_filled_state_percent": {"N 2p": 97, "the rest": 3}, "shares_of_the_lowest_empty_state_percent": {"Ge 4s": 43, "N 2p": 19, "Ge 4p": 8, "the rest": 29}}, "ground_state": {"method": "r²SCAN", "program": "our DFT code", "energy_above_hull_meV_per_atom": 325, "magnetic_order": "none"}, "run_times": {"this_property": ["Our DFT code, r²SCAN single point with density of states (12 atoms, 6×6×6 k-mesh, 12×12×12 k-mesh for the density of states): 5 s on 16 vCPUs (AMD EPYC)."]}}